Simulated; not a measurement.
{"step": "MoH2(cyclo[CCHCHCHCH])(Cp)* → MoH2(Cp)* + cyclo[CCHCHCHCH]*", "abbreviations": {"Cp": "cyclopentadienyl, C5H5"}, "face": "tetragonal MoSi₂(112)", "about": "Part of a network of reactions for the thermal atomic layer deposition of MoSi2 on itself. The slab was cut from the crystal at rev-vdW-DF2's lattice (a = 3.215, c = 7.867 Å), and is 8.3 Å thick, with its lowest 57% of atoms held and Si outermost. In rev-vdW-DF2 it had the lowest surface energy of 19 endings of 9 low-index faces that aren't polar, each in its smallest cell, at chemical potentials midway between those of the film's equilibria with its two neighbouring solids. In rev-vdW-DF2's tests of this slab with Cl, CO and an adatom, a finer k-mesh than the energies' moved an energy of adsorption by up to 0.02 eV (1.8%), a wider cell (where the site was the same) by 0.03 eV (2.3%), and more held layers by 0.09 eV (7.4%), where the percentages are of those energies' mean size. Its outer atoms shift off their symmetric places, in patterns that lie within 0.02 eV a cell of one another. The film is taken to be this form of the crystal, though it may grow in another, or be amorphous.", "method": "Plane-wave PAW DFT in our DFT code. rev-vdW-DF2 made the structures and vibrations, from starts that learned potentials proposed, and r²SCAN+rVV10, optB88-vdW and RPBE are single points on those structures. optB88-vdW is close kin to rev-vdW-DF2, so their agreement shows little, and RPBE has no dispersion, so it binds large fragments too weakly. A star marks what is adsorbed. Each fragment is alone in its cell on a clean face, where a film that grows is crowded and rough. Energies are electronic, with no zero-point energy unless they say so. The slab is Mo32Si80, with its lowest 64 atoms held, in a cell of 1.65 nm² by 27.5 Å, with a dipole correction. Its k-mesh is 2×2 shifted for structures and 2×2 shifted for energies, which are extrapolated from a Gaussian smearing of 0.2 eV. Each energy had a search for lower electronic states. rev-vdW-DF2's also tested for a magnet, and the other methods have spin only where it found one. Wavenumbers are with the slab held still, so by the reduced mass the stretch of a bond to one of its atoms is too low, by up to about half where that atom is much the lighter. Reactants and products are each at their lowest found, and apart, from runs that aren't among those timed here. Atoms count as bonded within 1.22 times the sum of their covalent radii plus 0.1 Å, and hollows of different stacking aren't told apart.", "search": "The learned potential PET-MAD began 32 scans, and refined the lowest, which it also tried at 24 other places. Another learned potential climbed from 32 copies of the lowest tops. A second search began from a low pose of MoH2(cyclo[CCHCHCHCH])(Cp)* that DFT had relaxed. DFT tried 2 of the lowest paths, and a lower one may exist. Moves between sites and conformers are taken to be faster than the step. One calculator jumped between all these structures, which is the likely cause of any warning on its trajectory's energy.", "known_errors": ["Against 15 barriers of small molecules on Ru, Rh, Ir and NiAl, derived from measurements (three are those of functionals that match molecular beams, one of them RPBE), the mean absolute error was 0.41 eV (46% of the mean size) in rev-vdW-DF2, 0.50 (55%) in r²SCAN+rVV10, 0.35 (39%) in optB88-vdW and 0.16 (18%) in RPBE. On average rev-vdW-DF2 put the 7 from the gas 0.56 eV (77%) too low, the 5 splittings on the surface 0.29 eV (31%) too low and the 3 recombinations 0.28 eV (22%) too high. In rev-vdW-DF2, 29 differences between them of over 0.2 eV (0.87 on average) were 58% off, and 86% had the right sign. So rev-vdW-DF2 missed our pass mark (0.2 eV and 25%, with differences under 50% off and 85% right in sign). RPBE met it. Trends between faces are barely tested. No measured case had a halogen, a precursor or a large ligand, or was on Mo or a silicide.", "In all 26 whole reactions that were checked against tabulated enthalpies (of metal halides, carbonyls and RuO₄), all four methods put the way from the gaseous precursor to the film too far uphill, by a mean 1.6 to 1.9 eV a molecule (47% to 57% of the mean size). Their spread doesn't show this error, and how it's shared among the steps is unknown.", "A random 162 steps were searched again on PET-MAD alone, about three times as hard and from another seed. In rev-vdW-DF2 its top was over 0.1 eV lower (about 14% of a typical barrier) in 24, and that much higher in 11. Only 10 of the lower ones were converged saddles that lead to the products, and those were at most 0.5 eV lower.", "As a test of the program alone, VASP made r²SCAN+rVV10 single points on the same structures for 1099 steps of smaller fragments without spin. Its barriers differed from our DFT code's by a mean 0.004 eV (0.6% of their mean size), and by at most 0.03."], "outcome": "On the lowest proposed path DFT found no saddle, and its products relaxed straight back to the reactants. The path may rise further, so the barrier is a lower bound for it. The top is no stationary point: DFT relaxed it with its reacting coordinates held where PET-MAD's path was highest, and with springs on any other bond within the adsorbate that was about to part.", "top_above_the_reactants_eV": {"rev-vdW-DF2": 1.09, "r²SCAN+rVV10": 1.03, "optB88-vdW": 1.11, "RPBE": 0.92, "range": "0.19 eV, 18% of their mean size (0.08 eV without RPBE)"}, "reaction_energy_eV": {"rev-vdW-DF2": -0.37, "r²SCAN+rVV10": -0.39, "optB88-vdW": -0.17, "RPBE": -0.43, "range": "0.26 eV, 76% of their mean size (0.22 eV without RPBE)", "signs": "agree"}, "rates": {"about": "By transition-state theory, at kT/h over the highest in free energy of the top and the two sides, with no tunnelling, diffusion or count of equivalent paths. Where two fragments meet, a constant is per site, and is to be multiplied by both coverages. The adsorbate's atoms vibrate harmonically on a rigid slab, with imaginary modes and those under 50 cm⁻¹ raised to that, which understates the entropy of what is loosely bound.", "°C": [200, 300, 400], "forward": {"rev-vdW-DF2_zero_point_change_to_the_top_eV": -0.06, "rev-vdW-DF2_prefactor_over_the_top_at_300_°C_per_s": "6.1e+13", "log10_rate_constant_per_s": {"rev-vdW-DF2": [2.7, 4.7, 6.1], "r²SCAN+rVV10": [3.4, 5.3, 6.6], "optB88-vdW": [2.6, 4.6, 6.0], "RPBE": [4.6, 6.3, 7.4], "range": [2.0, 1.7, 1.4], "range_without_RPBE": [0.8, 0.7, 0.6]}}, "backward": {"rev-vdW-DF2_zero_point_change_to_the_top_eV": -0.07, "rev-vdW-DF2_prefactor_over_the_top_at_300_°C_per_s": "2.2e+13", "log10_rate_constant_per_s": {"rev-vdW-DF2": [-1.6, 1.1, 2.9], "r²SCAN+rVV10": [-1.2, 1.4, 3.3], "optB88-vdW": [0.4, 2.7, 4.3], "RPBE": [-0.4, 2.0, 3.8], "range": [2.0, 1.6, 1.4], "range_without_RPBE": [2.0, 1.6, 1.4]}}}, "in_rev-vdW-DF2": {"apart": {"MoH2(cyclo[CCHCHCHCH])(Cp)*": "Mo to 1 Mo and 2 Si; C to 1 Si (×2); H to 1 Mo; H to 1 Si", "MoH2(Cp)*": "Mo to 1 Mo and 5 Si; H to 1 Si; H to 1 Mo", "cyclo[CCHCHCHCH]*": "C to 1 Mo and 1 Si; C to 1 Si; C to 1 Mo"}, "along_the_path": {"before": {"eV_against_the_top_on_the_structures_mesh": -0.28, "parting_Mo1–C13_Å": 2.82, "bonded": "Mo to 2 Mo and 5 Si; C to 1 Si (×2); H to 1 Mo; H to 1 Si"}, "top": {"eV_against_the_top_on_the_structures_mesh": 0.0, "parting_Mo1–C13_Å": 4.09, "bonded": "Mo to 2 Mo and 5 Si; C to 1 Si (×2); H to 1 Mo; H to 1 Si"}}, "at_the_top": {"bonds_to_the_slab_Å": {"Mo1–Si(s)": [2.48, 2.53, 2.54, 2.56, 2.63], "Mo1–Mo(s)": [3.12, 3.27], "C2–Si(s)": [2.0], "C12–Si(s)": [1.86], "H21–Mo(s)": [1.93], "H22–Si(s)": [1.67]}, "own_bonds_Å": {"C2–C4": 1.47, "C4–C6": 1.37, "Mo1–C8": 2.46, "C6–C8": 1.45, "Mo1–C10": 2.54, "C2–C10": 1.49, "C8–C10": 1.4, "C12–C13": 1.45, "C13–C15": 1.39, "C15–C17": 1.43, "C12–C19": 1.46, "C17–C19": 1.39, "Mo1–H21": 1.88, "Mo1–H22": 1.94}, "bader_charge_e": -2.03, "bader_charges_e": {"Mo1": 0.45, "C2": -0.5, "C4": -0.04, "C6": -0.04, "C8": -0.15, "C10": -0.15, "C12": -0.82, "C13": -0.06, "C15": -0.05, "C17": -0.05, "C19": -0.12}, "work_function_eV": {"clean": 4.59, "with_it": 4.36}, "d_band_centre_of_the_bonded_atoms_when_clean_eV": -0.28, "largest_move_of_a_slab_atom_Å": 0.27, "wavenumbers_cm-1": "41i 61 71 87 91 119 148 170 186 205 224 226 253 267 309 474 565 566 588 623 630 683 709 735 742 791 805 811 827 842 851 874 882 892 935 943 981 1006 1024 1033 1056 1059 1089 1127 1132 1143 1149 1224 1267 1270 1329 1358 1391 1391 1413 1453 1491 3034 3086 3091 3104 3108 3110 3121 3128 3128", "structure_Å": "Mo1 0.00 0.00 0.78; C2 -1.05 2.86 2.13; H3 -0.88 3.94 2.23; C4 -2.25 2.25 2.69; H5 -3.25 2.68 2.61; C6 -1.94 1.01 3.19; H7 -2.64 0.29 3.60; C8 -0.51 0.78 3.05; H9 0.06 0.00 3.54; C10 0.05 1.92 2.45; H11 1.11 2.19 2.44; C12 -0.06 -3.35 1.56; C13 1.18 -3.63 2.26; H14 2.03 -4.18 1.86; C15 1.11 -3.08 3.53; H16 1.89 -3.12 4.29; C17 -0.17 -2.45 3.68; H18 -0.54 -2.00 4.60; C19 -0.88 -2.58 2.49; H20 -1.93 -2.34 2.35; H21 -1.77 0.64 0.64; H22 1.66 -0.55 1.61; Si(s) -0.10 0.07 -1.75; Mo(s) -2.52 0.87 -1.12; Mo(s) 0.69 -2.42 -1.07; Si(s) -1.60 -1.54 -0.43; Si(s) 1.50 1.67 -0.46; Si(s) -0.87 2.41 0.19; Si(s) 2.25 -0.74 0.06; Si(s) -0.69 -4.35 0.13"}}, "notes": ["Whatever has over nine atoms other than H is in a wider cell than the rest. Each energy is taken against its own cell's clean slab."], "run_times": ["a search for a fragment's poses with the learned potential PET-MAD (134 atoms): 1,657 s on 16 vCPUs (Intel Xeon).", "a search for a step's saddles with the learned potential PET-MAD, 2 runs (134 atoms): 2,081 to 2,787 s each on 16 vCPUs (AMD EPYC).", "rev-vdW-DF2 search for a saddle and its ends in our DFT code, with the learned potential PET-MAD choosing the steps, 3 runs (134 atoms): 1,463 to 7,846 s each on 16 vCPUs (AMD EPYC, Intel Xeon).", "rev-vdW-DF2 relaxation of a slab in our DFT code (112 atoms): 64 s on 16 vCPUs (AMD EPYC).", "rev-vdW-DF2 single point on a slab in our DFT code, with a search for lower electronic states, 3 runs (112 to 134 atoms): 41 to 309 s each on 16 vCPUs (AMD EPYC).", "r²SCAN+rVV10 single point on a slab in our DFT code, with a search for lower electronic states, 2 runs (112 to 134 atoms): 119 to 120 s each on 16 vCPUs (AMD EPYC).", "optB88-vdW single point on a slab in our DFT code, with a search for lower electronic states, 2 runs (112 to 134 atoms): 40 to 59 s each on 16 vCPUs (AMD EPYC).", "RPBE single point on a slab in our DFT code, with a search for lower electronic states, 2 runs (112 to 134 atoms): 36 s each on 16 vCPUs (AMD EPYC).", "searches for saddles and their ends with a learned potential, and not DFT (134 atoms): 43 s on one shared H100.", "rev-vdW-DF2 relaxation of a held top in our DFT code, with the learned potential PET-MAD choosing the steps (134 atoms): 193 s on 16 vCPUs (AMD EPYC).", "rev-vdW-DF2 force constants of an adsorbate by finite differences in our DFT code, 4 runs (134 atoms): 557 to 863 s each on 16 vCPUs (AMD EPYC)."]}